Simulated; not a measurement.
{"formula": "Ti2O3", "space_group": "C2/m", "property": "Bader charges", "method": {"name": "r²SCAN+U (U = 1.4 eV on Ti), with Bader's analysis of the density", "program": "our DFT code", "known_error": "In our tests on over 100 crystals, our DFT code's and VASP's mean charges of an element differed by 0.01 e in the median, and by about 0.3 e at most, in perchlorates, where our DFT code's match a calculation with all the electrons."}, "notes": ["Sites are numbered by element in the order of the structure's list, and are given only where an element's atoms differ by 0.05 e or more.", "A Bader charge is not an oxidation state: in a salt it's usually smaller, and in an alloy it also counts how the atoms share the space.", "Our own script averages the atoms' charges, and gives any maximum of the density on a bond between two like atoms of a non-metal or metalloid to those atoms.", "The remaining notes are on the crystal's structure and ground state.", "r²SCAN+U can choose the wrong magnetic order, or give one to a crystal that really has none.", "A U can give moments to a compound with one d electron that really has none, as it does the metal SrVO₃, and VO₂, whose ions really pair."], "structure": {"cell": {"a": 11.485, "b": 3.039, "c": 6.629, "beta": 106.42}, "sites": [["Ti", "4i", 0.1422, 0, 0.3242], ["Ti", "4i", 0.3542, 0, 0.1769], ["O", "4i", 0.162, 0, 0.0397], ["O", "4i", 0.2058, 0, 0.6373], ["O", "4i", 0.4759, 0, 0.7098]], "relaxed_in": "r²SCAN+U (U = 1.4 eV on Ti)", "starting_structure": "a calculated one from the Open Quantum Materials Database"}, "values": {"mean_charges_e": {"Ti": 2.03, "O": -1.36}, "charges_of_unlike_sites_e": {"O1": -1.35, "O2": -1.41, "O3": -1.32}, "mean_basin_volumes_Å3": {"Ti": 8.3, "O": 13.0}}, "ground_state": {"method": "r²SCAN+U", "program": "our DFT code", "energy_above_hull_meV_per_atom": 9, "magnetic_order": "antiferromagnetic"}, "notes_on_the_results": {"notes": ["The remaining notes are on the crystal's structure and ground state.", "The crystal lies 9 meV per atom above another structure of this formula, one from OQMD in space group Immm."]}, "run_times": {"this_property": ["Our DFT code, r²SCAN+U single point with Bader charges (20 atoms, 240 k-points, spin-polarised): 92 s on 16 vCPUs (AMD EPYC)."]}}